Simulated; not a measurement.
{"formula": "IrAl3", "space_group": "P6_3/mmc", "property": "electric field gradients and quadrupole couplings", "method": {"name": "r²SCAN", "program": "dft", "known_error": "These runs use's own PAW data, which differ from the ground state's."}, "notes": ["The gradients are for atoms at rest. Vzz is the tensor's principal value of largest size. A coupling is the size of eQVzz/h, for the isotope's tabulated quadrupole moment Q (Stone, IAEA, INDC(NDS)-0833, 2021). A site's number counts its element's sites in the structure's order.", "Spin–orbit coupling is left out, which can move the gradients at and beside Ir. In our tests it moved some heavy elements' by next to nothing, and Bi's in Bi₂Se₃ by over half."], "caution": "Some of these results are doubtful; see the notes after them.", "structure": {"cell": {"a": 4.271, "c": 7.744}, "sites": [["Ir", "2c", "1/3", "2/3", 0.25], ["Al", "2b", 0, 0, 0.25], ["Al", "4f", "1/3", "2/3", 0.5798]], "relaxed_in": "r²SCAN", "starting_structure": "a calculated one from the Alexandria database"}, "values": {"sites": {"Ir": {"Vzz_1e21_V_per_m2": 10.9, "asymmetry": 0.0, "Vzz_axis": "along c (towards a neighbouring Al)", "isotope": "191Ir", "quadrupole_coupling_size_MHz": 215, "highest_NQR_line_MHz": 107}, "Al1": {"Vzz_1e21_V_per_m2": 6.77, "asymmetry": 0.0, "isotope": "27Al", "quadrupole_coupling_size_MHz": 24.0, "highest_NQR_line_MHz": 7.2}, "Al2": {"Vzz_1e21_V_per_m2": -1.61, "asymmetry": 0.0, "isotope": "27Al", "quadrupole_coupling_size_MHz": 5.71, "highest_NQR_line_MHz": 1.71}}}, "ground_state": {"method": "r²SCAN", "program": "dft", "energy_above_hull_meV_per_atom": 0, "magnetic_order": "none"}, "notes_on_the_results": {"notes": ["By Löwdin's projections in the DFT code, Ir's d orbitals hold 8.18 electrons, and dxy + dx²−y² − (dxz + dyz)/2 − dz² is +0.06, with z along the axis of Vzz. These counts move charge from anions to cations, so they compare only between sites with like neighbours, and to about 0.03 electron. A positive imbalance makes Vzz more positive, but uneven p orbitals, which aren't counted, often outweigh it.", "The gradient at Ir is less sure than the known error says.", "At Al1 and Al2, a coarser mesh of k-points may change the gradient by up to a quarter, or by 0.04 × 10²¹ V/m² where it is small.", "The remaining notes are on the crystal's structure and ground state.", "The crystal's relaxation began in space group Pnma with 16 atoms in the primitive cell, and ended within 0.03 Å of the higher symmetry of space group P6_3/mmc."]}, "run_times": {"this_property": ["r²SCAN single point with electric field gradients (8 atoms, 3,971 k-points): 42 s on 4 vCPUs (Intel Xeon).", "r²SCAN single point with electric field gradients on a coarser k-mesh as a check (8 atoms, 2,025 k-points): 27 s on 4 vCPUs (Intel Xeon).", "r²SCAN single point (8 atoms, 1,008 k-points): 10 s on 4 vCPUs (AMD EPYC).", "Together these used 5.3 vCPU-minutes."]}}